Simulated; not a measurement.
{"property": "capture of carriers at a defect's level", "host": "monoclinic HfO₂", "formula": "HfO2", "space_group": "P2_1/c", "defect": "S on a site of O next to a vacancy of Hf", "symbol": "S_O–v_Hf", "level": "(-2/-3)", "lies_on": "site 2 of O's 2 kinds (3 Hf at a mean 2.08 Å in the crystal)", "method": "Every value is calculated by DFT, and not measured, in our plane-wave PAW DFT code. Each is under its method's name: the screened hybrid HSE06; DD-r²SCAN, which is r²SCAN with a share of 1/ε∞ = 0.22 of unscreened exact exchange; the middle-range hybrid HISS; or plain r²SCAN, whose gap is too narrow. The cell has 144 sites, on r²SCAN's lattice, with one mean-value k-point and smooth cutoffs centred on 510 eV (HSE06 and HISS) and 540 eV (DD-r²SCAN and r²SCAN). Each charge's start came from a search of many sites, shapes and spins in r²SCAN and HSE06, on an earlier build. HSE06 relaxed those starts. To find two states that a downhill path joins, one charge's structure is then given the other charge and relaxed. Each method relaxed both states at those spins, and followed each along the line through the minima, with closed shells kept unpolarised. Lower electronic states were searched for at both minima's structures, and not at the other points. The points take a looser SCF tolerance than the default, which moved a test's energy by under 0.2 meV. Where the carrier leaves its orbital on the defect, the difference of the two curves is extended as a straight line. Levels have Kumagai and Oba's correction (Phys. Rev. B 89, 195205), and count from that method's own band edges. The ions beyond the cell are added, as a second vibration that a point charge displaces, to the relaxation energies, Huang–Rhys factors, light, barriers and cross-sections. Cross-sections follow Alkauskas, Yan and Van de Walle (Phys. Rev. B 90, 075202), on each method's anharmonic curves. All take HSE06's electron–phonon coupling with the bands within 26 meV of the edge, uncorrected for the cell's charge, and a point charge's Sommerfeld factor at HSE06's harmonic mean mass. That analysis is by our own code. There is no spin–orbit coupling, dispersion term, vibrational entropy or narrowing of the gap by vibrations.", "lab_check": {"result": "This kind missed most of the marks that were set before it was compared with measurements. Only its levels passed. The figures are HSE06's, mostly for Si, Ge and GaN, and no gate oxide or silicon nitride was checked.", "levels": "Passed in HSE06 and DD-r²SCAN, and missed in the other two. 55 of 57 were found, and missed by 0.13 eV on average (10% of the gap), and by up to 0.67. DD-r²SCAN's missed by 0.13, HISS's by 0.18 and r²SCAN's by 0.28. Differences within a host missed by 0.14 eV, which is 90% of their mean size, though those over 0.2 eV had the right sign in 93% of pairs. The only three in oxides (Ga₂O₃ and ZnO) were all about 0.4 eV too shallow (34 to 71% of their depth). HSE06's gaps of GaN and AlN are 8% too narrow, and the other hybrids' 5 to 16% too wide. Oxides' gaps may be further off.", "relaxation_energies": "Missed. 20 were too large by 0.17 eV on average (53% of the measured mean), as an offset and not a factor, and the other hybrids' were larger still. In GaN about 0.07 eV of that comes from how the measured ones are defined. Changes within a host were good to 28%, and those over 0.1 eV had the right sign in 96% of pairs. Ten phonon energies were 37% too low, largely as they leave out the ions beyond the cell.", "light": "Missed. All 16 energies were too low, by 0.45 eV on average (17%; DD-r²SCAN's missed by 12% and HISS's by 11%) and by up to 1.3 in ZnO, though changes over 0.2 eV within a host all had the right sign. Ten widths in GaN were within 11% on average, but their order was unreliable.", "cross_sections": "Missed badly. 30 of 44 got a value. The 16 that release under three times their relaxation energy were off by a median factor of 10, and by up to 10⁵. The other 14 were off by a median factor of about 6,000, and by up to 10¹⁰ or more, nearly all too low, as were all 7 at attractive centres.", "barriers": "Missed. The cross-sections' own had a value for only 11, which missed by 0.02 eV on average, or as much as their size. Of the 16 classical barriers on the curves, 8 were under 0.1 eV, and the rest were 0.12 to 2.3 eV. So a high barrier or a small cross-section here doesn't show that the real capture is slow."}, "known_error": "A random sample, of 69 levels of 25 defects, was repeated in HSE06 in a cell about twice as large, at one k-point. In gaps over 2 eV the levels moved by 0.3% of the gap on average, the relaxation energies by 1.5% of their mean and the barriers by 5% of theirs. In narrower gaps those were 1.3%, 7% and 27%, the last mostly in a few cases. Cross-sections typically moved under twofold, but at worst by over 10⁵ (in Ge). By the later, fuller set of those repeats, about one in nine distances between the minima, and one in seven Huang–Rhys factors, moved by 10% or more. Searching 26 crossings in all coordinates changed their barriers by about 20% of their mean, and lowered 5 by over 0.1 eV. In a small cell, VASP's HSE06 repeated 172 sums of the two relaxation energies to 0.3% of their mean in the wider gaps, and to 0.5% in the narrower. In one more it ended in another electronic state, and was 55% higher. A barrier that rests on an extended curve is rough. Searching 61 defects again, with three times the random moves, found a lower state at 7 of their 183 stable charges (4%).", "definitions": "Q is the mass-weighted distance along the straight line from the higher charge's minimum (x = 0) to the lower's (x = 1). A charge's relaxation energy is its energy at the other's structure above its own minimum. Its phonon energy is from the cell's curvature along Q about that minimum, and its Huang–Rhys factor counts the phonons in its relaxation. A barrier on the curves is the least classical energy at which the two states meet, with the carrier at its band's edge. Tunnelling or a crossing off the line can make a real activation energy far lower, and a repulsive centre's field adds to it. Marcus's is (released − λ)²/4λ, for the mean relaxation energy λ, where the two are within twofold. A capture is inverted if it releases more than the final charge's relaxation energy. Light's energies are vertical ones, between the level and that band's edge. They're given where they lie in the gap and both charges keep the carrier on the defect, and don't show that it glows. A width is at half height, for a Gaussian. It takes one vibration along the line for all those in the cell, and so is narrower than they would give wherever soft and stiff ones both take part. A cross-section is for direct capture by many phonons alone, into one final structure, and is the coefficient over √(3kT/m), with the density-of-states mass. It leaves out capture through excited or hydrogen-like states, other vibrations, Auger capture and light, so a real one can be far larger. The carrier is taken to be in its band, though many oxides trap holes by themselves. A host's atom between the sites, with an empty site beside it, has sometimes just swung aside by about 1 Å, with its bonds whole. A small v is a vacancy.", "notes_with_values_in_HSE06_unless_they_name_another_method": ["In this host HSE06 traps a hole with no defect, about 0.11 eV from its band's edge. So a defect binds one only by as much as its level is deeper than that.", "Some of these results are doubtful; see the notes after them."], "band_gap_eV": {"HSE06": 5.72, "DD-r²SCAN": 6.58, "HISS": 6.58, "r²SCAN": 4.59}, "level_above_valence_band_eV": {"HSE06": 4.07, "DD-r²SCAN": 4.41, "HISS": 4.7, "r²SCAN": 3.12}, "distance_between_the_minima_u½Å": {"HSE06": 3.35, "DD-r²SCAN": 3.72, "HISS": 3.97, "r²SCAN": 3.4}, "longest_move_of_an_atom_Å": {"HSE06": 0.36, "DD-r²SCAN": 0.4, "HISS": 0.43, "r²SCAN": 0.37}, "part_of_each_relaxation_energy_from_ions_beyond_the_cell_eV": 0.28, "states": [{"charge": -2, "net_spin_μB": 0, "structure_in_HSE06": "One S lies 0.97 Å from a 3-fold site of O, with 1 O at 1.68 Å and 2 Hf at 2.63 to 2.84 Å. A 7-fold site of Hf is empty, 1.40 Å from the S.", "relaxation_energy_eV": {"HSE06": 2.59, "DD-r²SCAN": 2.84, "HISS": 3.19, "r²SCAN": 2.28}, "phonon_energy_meV": {"HSE06": 63, "DD-r²SCAN": 64, "HISS": 67, "r²SCAN": 60}, "Huang_Rhys_factor": {"HSE06": 40.0, "DD-r²SCAN": 44.0, "HISS": 47.0, "r²SCAN": 37.0}}, {"charge": -3, "net_spin_μB": 1, "structure_in_HSE06": "One S lies 0.65 Å from a 3-fold site of O, with 5 O at 2.33 to 3.00 Å and 2 Hf at 2.53 to 2.55 Å. A 7-fold site of Hf is empty, 1.55 Å from the S.", "relaxation_energy_eV": {"HSE06": 1.91, "DD-r²SCAN": 2.07, "HISS": 2.12, "r²SCAN": 1.88}, "phonon_energy_meV": {"HSE06": 33, "DD-r²SCAN": 29, "HISS": 28, "r²SCAN": 32}, "Huang_Rhys_factor": {"HSE06": 53.0, "DD-r²SCAN": 65.0, "HISS": 69.0, "r²SCAN": 53.0}}], "electron_capture": {"reaction": "S_O–v_Hf(-2) + e⁻ → S_O–v_Hf(-3)", "centre": "repulsive", "energy_released_eV": {"HSE06": 1.65, "DD-r²SCAN": 2.17, "HISS": 1.88, "r²SCAN": 1.47}, "barrier_rests_on_an_extended_curve_in": "HSE06, DD-r²SCAN, HISS and r²SCAN", "barrier_on_the_curves_eV": {"HSE06": 0.03, "DD-r²SCAN": 0.0, "HISS": 0.03, "r²SCAN": 0.05}, "Marcus's_barrier_eV": {"HSE06": 0.04, "DD-r²SCAN": 0.01, "HISS": 0.06, "r²SCAN": 0.04}, "emitted_light_eV": {"DD-r²SCAN": 0.11}, "absorbed_light_that_frees_the_carrier_eV": {"HSE06": 4.24, "DD-r²SCAN": 5.01, "HISS": 5.06, "r²SCAN": 3.74}, "direct_multiphonon_cross_section_at_300_K_cm²": {"HSE06": 3.6e-19, "DD-r²SCAN": 1e-18, "HISS": 4.6e-19, "r²SCAN": 1.7e-19}, "its_range_among_the_hybrids_in_decades": 0.4, "in_HSE06": {"coupling_eV_per_u½Å": 0.014, "coupling_taken_at": "S_O–v_Hf(-3)", "Sommerfeld_factor_at_300_K": 0.00016, "coefficient_at_300_K_cm³_per_s": 3.3e-12, "cross_section_cm²": {"150 K": 2.4e-20, "450 K": 1.2e-18}, "its_activation_energy_near_300_K_eV": 0.09}}, "hole_capture": {"reaction": "S_O–v_Hf(-3) + h⁺ → S_O–v_Hf(-2)", "centre": "attractive", "energy_released_eV": {"HSE06": 4.07, "DD-r²SCAN": 4.41, "HISS": 4.7, "r²SCAN": 3.12}, "barrier_rests_on_an_extended_curve_in": "HSE06, DD-r²SCAN and HISS", "barrier_on_the_curves_eV": {"HSE06": "0.3 to 0.4, by where the extension begins", "DD-r²SCAN": "0.3 to 0.5, by where the extension begins", "HISS": "0.3 to 0.5, by where the extension begins"}, "Marcus's_barrier_eV": {"HSE06": 0.37, "DD-r²SCAN": 0.39, "HISS": 0.39, "r²SCAN": 0.13}, "emitted_light_eV": {"HSE06": 1.48, "DD-r²SCAN": 1.57, "HISS": 1.51, "r²SCAN": 0.84}, "its_width_at_0_K_eV": {"HSE06": 0.65, "DD-r²SCAN": 0.64, "HISS": 0.65, "r²SCAN": 0.55}, "absorbed_light_that_frees_the_carrier_eV": {"DD-r²SCAN": 6.47}, "doubts_on_the_cross_section": "An attractive centre often captures much faster through its hydrogen-like states.", "direct_multiphonon_cross_section_at_300_K_cm²": {"r²SCAN": 3.9e-15}, "in_HSE06": {"coupling_eV_per_u½Å": 0.075, "coupling_taken_at": "S_O–v_Hf(-3)", "Sommerfeld_factor_at_300_K": 45.0}}, "agreement_between_methods": {"the_level_lies": {"in the gap's upper half": "HSE06, DD-r²SCAN, HISS and r²SCAN"}, "the_electron's_capture_is": {"not inverted": "HSE06, HISS and r²SCAN", "inverted": "DD-r²SCAN"}, "the_hole's_capture_is": {"inverted": "HSE06, DD-r²SCAN, HISS and r²SCAN"}, "range_of_λ_among_the_hybrids_as_percent_of_its_mean": 16}, "atoms_in_HSE06": {"orbital_that_takes_the_carrier": "By Löwdin's projections at x = 0.5 and one k-point, which can make like atoms differ, it has 45% on S1 (mostly p), 22% on O1 (mostly p) and 10% on Hf2 (mostly d), and 2% on the half of the atoms that is furthest from the defect.", "bonds_and_near_distances_that_change_most_Å_from_-2_to_-3": ["O1–S1 1.676 → 2.330", "O2–S1 3.316 → 3.620", "Hf2–S1 2.844 → 2.548", "O1–Hf3 2.323 → 2.062", "Hf4–S1 3.379 → 3.587", "O4–S1 3.712 → 3.873", "O3–O1 3.756 → 3.902", "O1–Hf4 2.089 → 1.967", "Hf1–S1 2.635 → 2.535"], "shortest_distances_between_a_vacancy's_neighbours_Å": ["O–S 1.68 → 2.33 (2.83 in the perfect crystal)", "O–O 2.81 → 2.73 (2.53 in the perfect crystal)", "O–O 2.78 → 2.79 (2.53 in the perfect crystal)", "O–O 2.80 → 2.83 (2.57 in the perfect crystal)", "O–S 2.86 → 2.83 (2.93 in the perfect crystal)", "O–S 2.83 → 2.88 (2.57 in the perfect crystal)"], "columns": "atom | place at x = 0, in Å from the defect's middle | move to x = 1, in Å | moments at x = 0 and 1, in μB | Bader charges likewise", "nearest_atoms": ["S1 | 0.67 -0.16 -0.10 | 0.06 -0.32 0.11 | 0.00 0.55 | -0.04 -0.66", "O1 | 0.71 1.45 -0.56 | -0.17 0.31 -0.03 | 0.00 0.21 | -1.28 -1.20", "O2 | -1.87 1.30 -1.65 | -0.06 0.01 -0.02 | 0.00 0.00 | -1.36 -1.36", "O3 | -1.45 -1.46 -1.51 | 0.01 0.00 0.00 | 0.00 0.00 | -1.34 -1.34", "O4 | -2.40 1.42 1.25 | 0.00 0.00 0.00 | 0.00 0.00 | -1.36 -1.36", "O5 | -1.89 -1.53 1.35 | -0.01 -0.01 0.00 | 0.00 0.00 | -1.34 -1.34", "O6 | 0.01 0.80 2.48 | 0.00 -0.03 0.02 | 0.00 0.00 | -1.29 -1.30", "Hf1 | 1.68 -0.15 2.33 | 0.01 -0.03 0.00 | 0.00 0.02 | 2.67 2.66", "Hf2 | 2.30 -2.47 -0.44 | -0.01 0.01 0.04 | 0.00 0.07 | 2.70 2.66", "O7 | 0.47 -3.34 -0.53 | 0.03 -0.12 -0.07 | 0.00 0.03 | -1.37 -1.37", "Hf3 | -0.28 2.26 -2.50 | 0.04 0.00 0.07 | 0.00 0.01 | 2.77 2.76", "Hf4 | 2.30 2.79 -0.31 | -0.08 -0.03 -0.03 | 0.00 0.01 | 2.74 2.73"]}, "curves_in_HSE06": {"columns": "x | Q in u½Å | the cell's energy in eV above its own minimum, of S_O–v_Hf(-2) | of S_O–v_Hf(-3). Brackets mark a point that the curve leaves out, as one charge's electrons are changing their state there or before it, and a dash one that wasn't obtained.", "points": ["-0.54 | -1.81 | 2.661 | –", "-0.43 | -1.43 | 1.450 | –", "-0.30 | -1.02 | 0.635 | –", "-0.20 | -0.66 | 0.239 | (2.310)", "0.00 | 0.00 | 0.000 | (1.629)", "0.25 | 0.84 | 0.253 | 0.935", "0.50 | 1.68 | 0.825 | 0.409", "0.75 | 2.51 | 1.542 | 0.097", "1.00 | 3.35 | 2.306 | 0.000", "1.29 | 4.34 | 3.172 | 0.117", "1.68 | 5.62 | (4.159) | 0.589", "2.04 | 6.84 | – | 1.460", "2.35 | 7.89 | – | 2.622"]}, "host_crystal": {"primitive_cell_Å": ["5.1136 0.0000 -0.0068", "0.0000 5.1816 0.0000", "-0.8647 0.0000 5.2237"], "supercell_matrix": [[-1, 2, -1], [1, 2, 1], [2, -1, -1]], "nearest_image_Å": 12.4, "means_over_directions_in_r²SCAN": {"optical_permittivity": 4.55, "static_permittivity": 17.6, "mean_longitudinal_optical_phonon_meV": 83}, "masses_of_one_band_and_valley_in_HSE06": {"electron": {"density_of_states": 1.6, "harmonic_mean": 1.3}, "hole": {"density_of_states": 3.1, "harmonic_mean": 2.7}}}, "notes_on_the_results": {"notes_with_values_in_HSE06_unless_they_name_another_method": ["The search for starts, in HSE06 or r²SCAN, met a state well under its own lowest S_O–v_Hf(-2), at this charge or another, in which the host had rearranged further or another defect had formed. That state wasn't taken as a start.", "At the other charge's structure S_O–v_Hf(-2) has a lower electronic state than the one whose values are given: by 0.16 eV in HSE06 (net spin 0 μB), 0.41 eV in DD-r²SCAN (net spin 2 μB), 0.44 eV in HISS (net spin 2 μB) and 0.19 eV in r²SCAN (net spin 2 μB).", "This S_O–v_Hf(-3) lies 0.16 eV above the lowest that was found at that charge, and so is metastable. The level between the two charges' lowest states is at 3.91 eV from the valence band's edge.", "S_O–v_Hf(-3) is never the lowest charge (a negative U), by at least 0.45 eV: -2 and -4 are equal at 3.46 eV from the valence band's edge.", "In HSE06, DD-r²SCAN and r²SCAN the curves leave out one or more points at or between the minima, from where the energy or slope breaks from their trend, so barriers beyond that are less sure.", "In HISS the carrier changes its orbital on the defect between the minima. The curves keep to one orbital, so barriers beyond that change are less sure."]}, "run_times": ["HSE06 relaxation and search for lower electronic states in our DFT code, 4 runs (143 atoms): 32 to 42 s each on one H100.", "HSE06 in our DFT code: both charges' relaxations, the points of both curves, and the searches for lower electronic states (143 atoms): 248 s on one H100.", "HSE06 relaxation of the perfect supercell, and band edges in the primitive cell, in our DFT code (144 atoms): 19 s on one H200.", "HSE06 electron–phonon couplings with the band edges in our DFT code (143 atoms): 193 s on one H100.", "DD-r²SCAN in our DFT code: both charges' relaxations, the points of both curves, and the searches for lower electronic states (143 atoms): 440 s on one H100.", "DD-r²SCAN relaxation of the perfect supercell, and band edges in the primitive cell, in our DFT code (144 atoms): 17 s on one H200.", "HISS in our DFT code: both charges' relaxations, the points of both curves, and the searches for lower electronic states (143 atoms): 412 s on one H100.", "HISS relaxation of the perfect supercell, and band edges in the primitive cell, in our DFT code (144 atoms): 49 s on one H200.", "r²SCAN in our DFT code: both charges' relaxations, the points of both curves, and the searches for lower electronic states (143 atoms): 1,510 s on 32 vCPUs (AMD EPYC 9755).", "r²SCAN relaxation of the perfect supercell, and band edges in the primitive cell, in our DFT code (144 atoms): 20 s on 32 vCPUs (AMD EPYC)."]}